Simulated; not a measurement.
{"reaction": "CuCp(NMe3) → CuCp + NMe3", "what": "Loss of NMe3 from (cyclopentadienyl)(trimethylamine)copper as a neutral molecule, in the gas", "ligands": {"Cp": "cyclopentadienyl", "NMe3": "trimethylamine"}, "about": "Each species is calculated as one uncharged molecule in vacuum, in its lowest form found, whatever its form in a real solid, liquid or vapour. Molecules are chosen to fill series, and some have never been made.", "series": ["Loss of L from CuCpL as a neutral molecule, in the gas", "Loss of NMe3 from Cu(NMe3)Z as a neutral molecule, in the gas"], "method": {"program": "The DFT code, in Gaussian basis sets, with all electrons and scalar relativity (X2C).", "structures": "Shapes, conformers and spins were searched with the learned potential OrbMol-v2. The lowest few of each spin were then relaxed in PBE0-D3(BJ), which also gave the harmonic vibrations. That used x2c-TZVPPall on C and H, and the energies' basis on other atoms.", "energies": "Single points on those structures, each with a search for lower electronic states, in x2c-TZVPPall (quadruple zeta from K on) with added diffuse functions, and with no counterpoise correction. Open shells are unrestricted, and so is a singlet where that lowers it. Each species has the spin that is lowest in ωB97M-V, which is the main method. ωB97M(2) is a double hybrid. Its second-order term can fail badly for a partly filled d shell, above all in the first row.", "CCSD(T)": "On restricted Hartree–Fock orbitals, in x2c-TZVPPall, plus MP2's change on going to x2c-QZVPPall with added diffuse functions. Hf to Hg instead have cc-pwCVTZ-PP and cc-pwCVQZ-PP, with core potentials. The valence is correlated, with any shells just under it, and the rest is frozen. It isn't extrapolated to a complete basis.", "thermal_terms": "An ideal gas at 1 bar, of rigid rotors with PBE0-D3(BJ)'s unscaled harmonic vibrations. The entropy of modes under about 100 cm⁻¹ is damped by Grimme's formula. Only one conformer counts, so entropies and free energies of floppy molecules are rough. All the methods share these terms, and the spin–orbit shift.", "charges_and_bond_orders": "Intrinsic charges and spin populations come from the DFT code's own form of intrinsic atomic orbitals, and bond orders are Wiberg–Mayer indices in similar orbitals.", "spin_orbit_coupling": "Only degenerate radicals' first-order lowering is counted, from their PBE0 orbitals, or for a free atom from the DFT code's built-in PBE atom."}, "check_against_measurements": "On 25 measured binding enthalpies of neutral ligands (mostly CO on transition metals, and amines and ethers on group 13), ωB97M-V is off by a mean of 13 kJ/mol (12%), and misses the marks that were set beforehand. Its changes between like molecules are 52% off, and 23 of the 27 clear ones have the right sign. The other methods' mean errors are PBE0-D3(BJ) 14% (a miss), r²SCAN-D4 17% (a miss), ωB97M(2) 27% (a miss), CCSD(T) 9.9% on 18. CCSD(T)'s leaves out 2 cases with a free Cu atom or opposed spins, withheld by a rule made after this check showed that such values can be far off.", "check_of_the_search": "Of 139 random reactions that were searched again, with 2.5 times the effort and other random starts, 0 of 263 species and 2 of 32 saddles came out over 4 kJ/mol lower. The largest fall in a barrier was 41 kJ/mol (13%). The reaction enthalpies moved by a mean of 0.1 kJ/mol (0.04%). That leaves out 1 whose repeat hadn't ended.", "doubts": ["Some of these results are doubtful; see the notes after them."], "products_less_reactants": {"enthalpy_at_298_K_kJ_per_mol": {"ωB97M-V": 145.5, "PBE0-D3(BJ)": 147.2, "r²SCAN-D4": 171.0, "ωB97M(2)": 173.2, "CCSD(T)": 176.9}, "agreement": "The 5 values agree on its sign. They span 31 kJ/mol, or 22% of ωB97M-V's.", "its_parts_kJ_per_mol": {"ωB97M-V electronic energy": 154.1, "spin–orbit shift": 0.0, "PBE0-D3(BJ) zero-point energy": -7.5, "heating to 298 K": -1.1}, "PBE0-D3(BJ)_entropy_at_298_K_J_per_mol_K": 136, "ωB97M-V_Gibbs_energy_at_1_bar_kJ_per_mol": {"298 K": 105, "500 K": 75, "700 K": 45}, "D3(BJ)_dispersion's_part_of_PBE0's_value_kJ_per_mol": 16.1}, "the_broken_bond_in_PBE0-D3(BJ)": {"ligand": "NMe3", "distances_Å": {"Cu–N": 1.961}, "bond_order": 0.32, "relaxed_force_constant_N_per_m": 147, "ligand's_intrinsic_charge_e": 0.15, "ligand's_Bader_charge_e": 0.11, "electronic_energy_to_part_the_unrelaxed_fragments_kJ_per_mol": 161, "their_relaxation_afterwards_kJ_per_mol": {"the rest": -1, "the ligand": -4}}, "ceilings_on_the_rate": {"method": "A rough ceiling, as no path was searched: the equilibrium constant, times the rate at which the two products would rejoin if every collision of hard spheres 5 Å across did so, and at most kT/h. A barrier to rejoining, a change of spin or the need to line up makes the real rate lower, perhaps by powers of ten. It's the forward rate alone, in the high-pressure limit, so a small molecule at a reactor's pressure can be far slower, and a surface far faster. The rates aren't checked against measurements, and an error of 10 kJ/mol changes one 8-fold at 300 °C. The methods share their entropies, whose error can be tenfold too, and isn't in the spread.", "200 °C": {"log10_of_the_rate_per_s": {"ωB97M-V": 1.1, "PBE0-D3(BJ)": 0.9, "r²SCAN-D4": -1.7, "ωB97M(2)": -2.0, "CCSD(T)": -2.4}, "spread_across_methods_in_powers_of_ten": 3.5, "in_ωB97M-V": {"set_by": "the products' parting", "ΔH_kJ_per_mol": 143, "log10_of_the_prefactor_of_exp(−ΔH/RT)_per_s": 16.9}}, "300 °C": {"log10_of_the_rate_per_s": {"ωB97M-V": 3.9, "PBE0-D3(BJ)": 3.8, "r²SCAN-D4": 1.6, "ωB97M(2)": 1.4, "CCSD(T)": 1.1}, "spread_across_methods_in_powers_of_ten": 2.9, "in_ωB97M-V": {"set_by": "the products' parting", "ΔH_kJ_per_mol": 142, "log10_of_the_prefactor_of_exp(−ΔH/RT)_per_s": 16.8}}, "400 °C": {"log10_of_the_rate_per_s": {"ωB97M-V": 5.9, "PBE0-D3(BJ)": 5.8, "r²SCAN-D4": 3.9, "ωB97M(2)": 3.8, "CCSD(T)": 3.5}, "spread_across_methods_in_powers_of_ten": 2.4, "in_ωB97M-V": {"set_by": "the products' parting", "ΔH_kJ_per_mol": 140, "log10_of_the_prefactor_of_exp(−ΔH/RT)_per_s": 16.8}}}, "species": [{"species": "CuCp(NMe3)", "name": "(cyclopentadienyl)(trimethylamine)copper", "formula": "C8H14CuN", "spin": "singlet", "starts_relaxed": {"by the learned potential": 48, "by DFT, until clearly higher": 1}, "in_PBE0-D3(BJ)": {"bonds_to_the_centre": [{"ligand": "Cp", "count": 1, "binds": "by 5 of its 5 possible donor atoms", "distances_Å": {"Cu–C": [2.186, 2.191, 2.197, 2.204, 2.208]}, "sum_of_those_bonds'_orders": 0.55, "ligand's_intrinsic_charge_e": -0.91}, {"ligand": "NMe3", "count": 1, "distances_Å": {"Cu–N": 1.961}, "bond_order": 0.32, "relaxed_force_constant_N_per_m": 147, "ligand's_intrinsic_charge_e": 0.15}], "angles_degrees": {"Cp–Cu–N": [178]}, "centre's_charge_e": {"intrinsic": 0.76, "Bader": 0.5}, "dipole_moment_D": 5.78, "highest_filled_level_eV": -4.98, "orbital_gap_eV": 4.53, "zero_point_energy_kJ_per_mol": 539.9, "entropy_at_298_K_J_per_mol_K": 455, "strongest_harmonic_infrared_bands_[cm⁻¹,km/mol]": [[774, 180], [1024, 41], [1497, 40], [2998, 219], [3121, 41]], "atoms_Å": "Cu 0.000 0.000 0.000; C 1.427 -1.251 1.095; C 1.404 0.044 1.676; C 1.844 0.971 0.696; C 2.139 0.250 -0.489; C 1.881 -1.123 -0.243; H 1.182 -2.175 1.596; H 1.139 0.277 2.696; H 1.970 2.034 0.840; H 2.527 0.668 -1.406; H 2.039 -1.933 -0.939; C -2.095 -0.692 -1.752; N -1.837 0.235 -0.646; C -2.026 1.611 -1.118; C -2.787 -0.035 0.439; H -1.957 -1.716 -1.409; H -3.122 -0.572 -2.127; H -1.393 -0.498 -2.561; H -1.835 2.305 -0.302; H -3.051 1.757 -1.486; H -1.323 1.818 -1.924; H -2.600 0.650 1.264; H -2.652 -1.055 0.795; H -3.821 0.093 0.089"}}, {"species": "CuCp", "name": "(cyclopentadienyl)copper", "formula": "C5H5Cu", "spin": "singlet", "spins_tried": ["singlet", "triplet"], "starts_relaxed": {"by the learned potential": 30, "by DFT, until clearly higher": 2}, "in_PBE0-D3(BJ)": {"bonds_to_the_centre": [{"ligand": "Cp", "count": 1, "binds": "by 5 of its 5 possible donor atoms", "distances_Å": {"Cu–C": [2.158, 2.158, 2.158, 2.159, 2.159]}, "sum_of_those_bonds'_orders": 0.66, "ligand's_intrinsic_charge_e": -0.9}], "centre's_charge_e": {"intrinsic": 0.89, "Bader": 0.54}, "dipole_moment_D": 2.35, "highest_filled_level_eV": -5.68, "orbital_gap_eV": 3.53, "zero_point_energy_kJ_per_mol": 216.4, "entropy_at_298_K_J_per_mol_K": 303, "strongest_harmonic_infrared_bands_[cm⁻¹,km/mol]": [[305, 9], [762, 11], [784, 159], [1019, 61], [3254, 8]], "atoms_Å": "Cu 0.000 0.000 0.000; C 1.941 -0.126 0.936; C 1.049 -1.031 1.579; C 0.610 -1.978 0.611; C 1.230 -1.658 -0.630; C 2.053 -0.514 -0.429; H 2.477 0.681 1.412; H 0.791 -1.030 2.627; H -0.038 -2.820 0.797; H 1.134 -2.216 -1.549; H 2.689 -0.052 -1.169"}}, {"species": "NMe3", "name": "trimethylamine", "formula": "C3H9N", "smiles": "CN(C)C", "spin": "singlet"}], "notes_on_the_results": {"doubts": ["ωB97M-V's reaction energy is 31 kJ/mol below CCSD(T)'s 186 (both electronic), so the main value is unsure."]}, "run_times": ["search over shapes, conformers and spins, with the learned potential OrbMol-v2, 3 runs (11 to 24 atoms): 18 to 155 s each on 4 vCPUs (AMD EPYC).", "PBE0-D3(BJ) relaxations and vibrations, in the DFT code (24 atoms): 269 s on 8 vCPUs (AMD EPYC).", "single points in four functionals, with PBE0's charges and bond orders, in the DFT code (24 atoms): 219 s on 8 vCPUs (AMD EPYC).", "PBE0-D3(BJ) relaxations and vibrations, in the DFT code, 2 runs (11 to 13 atoms): 19 to 204 s each on 4 vCPUs (AMD EPYC).", "single points in four functionals, with PBE0's charges and bond orders, in the DFT code, 2 runs (11 to 13 atoms): 40 to 638 s each on 4 vCPUs (AMD EPYC).", "CCSD(T) in a triple-zeta basis, and MP2 in a quadruple-zeta one, in the DFT code (24 atoms): 38 s on one H200.", "CCSD(T) in a triple-zeta basis, and MP2 in a quadruple-zeta one, in the DFT code (11 atoms): 72 s on 16 vCPUs (AMD EPYC).", "CCSD(T) in a triple-zeta basis, and MP2 in a quadruple-zeta one, in the DFT code (13 atoms): 22 s on 8 vCPUs (AMD EPYC).", "PBE0-D3(BJ) single points of the two unrelaxed fragments, in the DFT code (11 atoms): 17 s on 8 vCPUs (AMD EPYC)."]}